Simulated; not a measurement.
{"formula": "Zn2NF", "space_group": "I-42d", "property": "Bader charges", "method": {"name": "r²SCAN, with Bader's analysis of the density", "program": "our DFT code", "known_error": "In our tests on over 100 crystals, our DFT code's and VASP's mean charges of an element differed by 0.01 e in the median, and by about 0.3 e at most, in perchlorates, where our DFT code's match a calculation with all the electrons."}, "notes": ["A Bader charge is not an oxidation state: in a salt it's usually smaller, and in an alloy it also counts how the atoms share the space.", "Our own script averages the atoms' charges, and gives any maximum of the density on a bond between two like atoms of a non-metal or metalloid to those atoms.", "The remaining notes are on the crystal's structure and ground state.", "The gap in r²SCAN is typically 20 to 30% too narrow, by our tests."], "caution": "The crystal's structure or ground state is in some doubt; see the notes after the results.", "values": {"mean_charges_e": {"Zn": 1.16, "N": -1.49, "F": -0.82}, "mean_basin_volumes_Å3": {"Zn": 12.1, "N": 14.6, "F": 13.9}}, "structure": {"cell": {"a": 4.636, "c": 9.806}, "sites": [["Zn", "8d", 0.1866, 0.25, 0.125], ["N", "4a", 0, 0, 0], ["F", "4b", 0, 0, 0.5]], "relaxed_in": "r²SCAN", "starting_structure": "a calculated one from the Alexandria database"}, "ground_state": {"method": "r²SCAN", "program": "our DFT code", "energy_above_hull_meV_per_atom": 29, "magnetic_order": "none"}, "notes_on_the_results": {"notes": ["The remaining notes are on the crystal's structure and ground state.", "The crystal lies 29 meV per atom above another structure of this formula, one from our own calculations in space group Pbam."]}, "run_times": {"this_property": ["Our DFT code, r²SCAN single point with Bader charges (8 atoms, 400 k-points): 14 s on 4 vCPUs (AMD EPYC)."]}}